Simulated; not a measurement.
{"formula": "ReH7C2O5", "space_group": "P-1", "property": "electric field gradients and quadrupole couplings", "method": {"name": "r²SCAN+rVV10", "program": "dft", "known_error": "In our tests on 74 crystals, 83 quadrupole couplings of various elements lay typically 10% from the measured ones, and within 25% four times in five, though small ones can be far off."}, "notes": ["The gradients are for atoms at rest. Vzz is the tensor's principal value of largest size. A coupling is the size of eQVzz/h, for the isotope's tabulated quadrupole moment Q (Stone, IAEA, INDC(NDS)-0833, 2021). A site's number counts its element's sites in the structure's order. The gradients are calculated with harder PAW data than usual, which can change the gradients at elements other than Re by about a tenth.", "Spin–orbit coupling is left out, which can move the gradients at and beside Re. In our tests it moved some heavy elements' by next to nothing, and Bi's in Bi₂Se₃ by over half.", "Our tests had no ²H. Where water or a CH₃, NH₃ or NH₄ group turns, a measured coupling is an average, and can be far smaller.", "The remaining notes are on the crystal's structure and ground state.", "In a crystal of molecules, the gap in r²SCAN+rVV10 was typically 35 to 45% narrower than by G₀W₀ in our tests."], "caution": "Some of these results are doubtful; see the notes after them.", "values": {"sites": {"Re": {"Vzz_1e21_V_per_m2": 23.8, "asymmetry": 0.89, "Vzz_axis": "at 79° to its shortest bond (to O)", "isotope": "187Re", "quadrupole_coupling_size_MHz": 1116, "highest_NQR_line_MHz": 300}, "H1": {"Vzz_1e21_V_per_m2": 2.63, "asymmetry": 0.1, "isotope": "2H", "quadrupole_coupling_size_MHz": 0.182, "highest_NQR_line_MHz": 0.141}, "H2": {"Vzz_1e21_V_per_m2": 2.61, "asymmetry": 0.1, "isotope": "2H", "quadrupole_coupling_size_MHz": 0.18, "highest_NQR_line_MHz": 0.139}, "H3": {"Vzz_1e21_V_per_m2": 2.54, "asymmetry": 0.09, "isotope": "2H", "quadrupole_coupling_size_MHz": 0.176, "highest_NQR_line_MHz": 0.136}, "H4": {"Vzz_1e21_V_per_m2": 2.55, "asymmetry": 0.09, "isotope": "2H", "quadrupole_coupling_size_MHz": 0.176, "highest_NQR_line_MHz": 0.136}, "H5": {"Vzz_1e21_V_per_m2": 2.6, "asymmetry": 0.1, "isotope": "2H", "quadrupole_coupling_size_MHz": 0.18, "highest_NQR_line_MHz": 0.139}, "H6": {"Vzz_1e21_V_per_m2": 2.69, "asymmetry": 0.1, "isotope": "2H", "quadrupole_coupling_size_MHz": 0.186, "highest_NQR_line_MHz": 0.144}, "H7": {"Vzz_1e21_V_per_m2": 3.35, "asymmetry": 0.17, "isotope": "2H", "quadrupole_coupling_size_MHz": 0.232, "highest_NQR_line_MHz": 0.184}, "C1": {"Vzz_1e21_V_per_m2": 5.39, "asymmetry": 0.08}, "C2": {"Vzz_1e21_V_per_m2": 5.41, "asymmetry": 0.04}, "O1": {"Vzz_1e21_V_per_m2": 2.69, "asymmetry": 0.67, "isotope": "17O", "quadrupole_coupling_size_MHz": 1.67, "highest_NQR_line_MHz": 0.465}, "O2": {"Vzz_1e21_V_per_m2": 13.1, "asymmetry": 0.96, "isotope": "17O", "quadrupole_coupling_size_MHz": 8.08, "highest_NQR_line_MHz": 2.15}, "O3": {"Vzz_1e21_V_per_m2": 3.26, "asymmetry": 0.21, "isotope": "17O", "quadrupole_coupling_size_MHz": 2.02, "highest_NQR_line_MHz": 0.601}, "O4": {"Vzz_1e21_V_per_m2": -3.21, "asymmetry": 0.32, "isotope": "17O", "quadrupole_coupling_size_MHz": 1.98, "highest_NQR_line_MHz": 0.584}, "O5": {"Vzz_1e21_V_per_m2": -16.7, "asymmetry": 0.63, "isotope": "17O", "quadrupole_coupling_size_MHz": 10.3, "highest_NQR_line_MHz": 2.91}}}, "structure": {"cell": {"a": 6.175, "b": 6.555, "c": 7.863, "alpha": 109.55, "beta": 100.79, "gamma": 109.32}, "sites": [["Re", "2i", 0.03, 0.2644, 0.1761], ["H", "2i", 0.1064, 0.1502, 0.6691], ["H", "2i", 0.2477, 0.4155, 0.8876], ["H", "2i", 0.36, 0.9689, 0.3184], ["H", "2i", 0.3795, 0.2054, 0.8394], ["H", "2i", 0.3412, 0.7876, 0.5754], ["H", "2i", 0.422, 0.244, 0.5134], ["H", "2i", 0.5178, 0.7704, 0.8373], ["C", "2i", 0.2098, 0.2271, 0.8212], ["C", "2i", 0.4637, 0.1631, 0.3863], ["O", "2i", 0.0698, 0.3079, 0.4086], ["O", "2i", 0.0637, 0.1048, 0.9098], ["O", "2i", 0.1845, 0.5388, 0.1842], ["O", "2i", 0.2714, 0.7931, 0.9122], ["O", "2i", 0.3999, 0.2628, 0.2568]], "relaxed_in": "r²SCAN+rVV10", "starting_structure": "a measured one from the Crystallography Open Database"}, "ground_state": {"method": "r²SCAN+rVV10", "program": "dft", "energy_above_hull_meV_per_atom": 192, "magnetic_order": "none"}, "notes_on_the_results": {"notes": ["By Löwdin's projections, Re's d orbitals hold 4.57 electrons, and dxy + dx²−y² − (dxz + dyz)/2 − dz² is +0.05, with z along the axis of Vzz. These counts move charge from anions to cations, so they compare only between sites with like neighbours, and to about 0.03 electron. A positive imbalance makes Vzz more positive, but uneven p orbitals, which aren't counted, often outweigh it.", "Where the asymmetry is near 1, Vzz's sign and axis say little.", "The remaining notes are on the crystal's structure and ground state.", "Its volume ends 6% smaller than in the measured structure from which it began. The calculation leaves out thermal and zero-point expansion."]}, "run_times": {"this_property": ["r²SCAN+rVV10 single point with electric field gradients (30 atoms, 160 k-points, 800 eV cutoff): 44 s on 16 vCPUs (AMD EPYC).", "r²SCAN+rVV10 single point (30 atoms, 160 k-points): 24 s on 16 vCPUs (AMD EPYC).", "Together these used 18 vCPU-minutes."]}}